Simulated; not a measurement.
{"formula": "Rb2TlPaTe4", "space_group": "P2/m", "property": "Bader charges", "method": {"name": "r²SCAN+rVV10, with Bader's analysis of the density", "program": "our DFT code", "known_error": "In our tests on over 100 crystals, our DFT code's and VASP's mean charges of an element differed by 0.01 e in the median, and by about 0.3 e at most, in perchlorates, where our DFT code's match a calculation with all the electrons."}, "notes": ["Sites are numbered by element in the order of the structure's list, and are given only where an element's atoms differ by 0.05 e or more.", "A Bader charge is not an oxidation state: in a salt it's usually smaller, and in an alloy it also counts how the atoms share the space.", "Our own script averages the atoms' charges, and gives any maximum of the density on a bond between two like atoms of a non-metal or metalloid to those atoms.", "The values leave out spin–orbit coupling.", "The remaining notes are on the crystal's structure and ground state.", "Few compounds of Pa have been made, so a missing competing phase is likelier than usual.", "The ground state's two gaps alone don't show whether spin–orbit coupling has inverted the bands.", "Without spin–orbit coupling, a narrow gap in r²SCAN+rVV10 of a compound of Sb, Te, Hg or Tl can be too wide as well as too narrow.", "With spin–orbit coupling a gap in r²SCAN+rVV10 is usually too narrow, unless the bands are inverted, so it needn't be nearer the real one than the gap without."], "structure": {"cell": {"a": 8.384, "b": 4.613, "c": 8.562, "beta": 106.89}, "sites": [["Rb", "1a", 0, 0, 0], ["Rb", "1e", 0.5, 0.5, 0], ["Tl", "1f", 0, 0.5, 0.5], ["Pa", "1g", 0.5, 0, 0.5], ["Te", "2m", 0.2735, 0, 0.7039], ["Te", "2n", 0.2911, 0.5, 0.3025]], "relaxed_in": "r²SCAN+rVV10", "starting_structure": "a calculated one from the Alexandria database"}, "values": {"mean_charges_e": {"Rb": 0.78, "Tl": 0.43, "Pa": 1.91, "Te": -0.98}, "charges_of_unlike_sites_e": {"Rb1": 0.81, "Rb2": 0.75, "Te1": -0.94, "Te2": -1.01}, "mean_basin_volumes_Å3": {"Rb": 30.8, "Tl": 32.0, "Pa": 22.9, "Te": 49.8}}, "ground_state": {"method": "r²SCAN+rVV10", "program": "our DFT code", "energy_above_hull_meV_per_atom": 1, "magnetic_order": "none"}, "run_times": {"this_property": ["Our DFT code, r²SCAN+rVV10 single point with Bader charges (8 atoms, 120 k-points): 57 s on 4 vCPUs (Intel Xeon)."]}}